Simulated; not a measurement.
{"film": "amorphous In–Ga–Zn oxide (In:Ga:Zn = 4:2:3)", "atoms_in_a_cell": {"In": 32, "Ga": 16, "Zn": 24, "O": 96}, "method": "Plane-wave PAW calculations in our DFT code, on periodic amorphous cells of about 72 metal atoms, which a learned potential quenched and r²SCAN relaxed. The other methods are single points there, and the nuclei are at rest. DD-PBE0 has 1/ε∞ of exact exchange, and HISS is a double range-separated hybrid. DD-RSH-CAM has Thomas and Fermi's range here, counting the d shells, which isn't fitted to ε(q) as the published method's is. In the gaps that share is 0.267 and that range 1.28 Å⁻¹, while for ε∞ DD-PBE0's share is 1.11 over r²SCAN's ε∞ of the cell. The structures are from the one k-point (¼, ¼, ¼), and the levels and masses from a 2×2×2 mesh that includes Γ. Permittivities are by perturbation theory, with the field on a shifted 2×2×2 mesh. The middle of the smooth cutoff is at 540 eV, or 510 in the hybrids and 570 in TASK, and the ageing's trials were at 330.", "film's_making": "The film is modelled by 6 cubic, periodic and stoichiometric cells of 168 atoms, with no surface and no hydrogen of their own. A learned potential cooled each from a melt, at 10 K/ps from 1,900 to 700 K, at no pressure. 2 more of this film's cells were dropped for beginning to crystallise. r²SCAN relaxed the cells to zero pressure, though a cube keeps a shear stress of about 1 GPa, and aged them: it put a vacancy (neutral, and +2) or a proton at each O, or a hydride beside each metal atom, relaxed, undid that and relaxed again, and kept any form that was over 0.04 eV lower with no O–O or metal–metal bond. A wider search can still find lower ones. A sputtered or ALD film isn't made so, and its structure may differ.", "definitions": "The gap is from the highest filled level to the lowest empty one. The former is a localised tail state, so it isn't a Tauc gap. An edge's zero is the electrostatic potential within 0.5 Å of the O nuclei, less the free atom's, as a mean. It depends on the PAW datasets, so only changes between films in one method mean anything. Those aren't band offsets, since the zero moves with O's neighbours, as a core level does. The mass is the mean of three at the conduction band's minimum, with no carriers. The ions' part is harmonic and at fixed strain, and one soft mode can raise it greatly, so a film's is its cells' median. A metal atom is bonded to each O within 2.65 Å for In, 2.4 for Ga and 2.5 for Zn. The number of atoms that a state is spread over is the inverse of the sum of their shares' squares. Bragg strength is the mean of the three largest |⟨exp(ik·r)⟩|², and crystal-like atoms are counted by Steinhardt's q₆, each for the more ordered of the cations and the anions. A cell that passed 0.35 or 25% was dropped.", "known_errors": "In one cell of InGaZnO₄, Γ alone gave gaps within 0.05 eV (1.1%) of this mesh's in r²SCAN, TASK, HSE06, PBE0, DD-RSH-CAM and G₀W₀, and finer meshes raised r²SCAN's ε∞ by 0.4%. G₀W₀'s gap there, at Γ, was 21% wider from HSE06 than from r²SCAN. Before any ageing, eight cells of InGaZnO₄ that were three times as large had mean gaps at Γ 11 ± 4% narrower in r²SCAN and 7 ± 2% in HSE06 than eight of this size (with standard errors). So the gap isn't converged in size, probably since a larger cell holds a deeper tail state. In r²SCAN those cells were 1.3 ± 0.8% denser, and their mean bonds 0.1 to 0.2% longer. For ten cells drawn at random across the films, r²SCAN in VASP (at 600 eV, with its own PAW datasets) gave gaps at Γ 1.2 to 2.7% narrower than our DFT code's, and pressures of 0.8 to 1.1 GPa, which our DFT code's stiffnesses turn into 0.8 to 1.2% more volume. With harder datasets, at 750 eV and Γ alone, one of them had −0.6 GPa.", "lab_check": "Against measured films, r²SCAN's densities of InGaZnO₄, In₂O₃ and Ga₂O₃ were 2.3% off and the peaks of six bond lengths 0.9% (root mean squares), within our bars of 5 and 2%. Ten measured gaps, of eight compositions from In:Ga:Zn 1:0:1 to Ga₂O₃, were compared with the nearest of ours. On average HSE06's were 21% too narrow, which misses our bar of 15%, r²SCAN's 56%, TASK's 25% and those of G₀W₀ on r²SCAN 6%, while HISS's were 8% too wide, DD-PBE0's 9% and DD-RSH-CAM's 34%. A measured gap is an extrapolated onset, which leaves out the tail states that set these. HSE06's changes with composition were off by 18% of the measured changes (0.14 eV), within our bar of 50%. With no bar set, for InGaZnO₄ and Ga₂O₃ the root of DD-PBE0's ε∞ was 3 to 5% under the refractive index at 620 to 980 nm, and that ε∞ with the ions' part was 1 and 10% over the static permittivity. The masses and edges weren't checked.", "network_in_r²SCAN": {"percent_of_atoms_by_their_number_of_bonds": {"In": {"4": 6, "5": 47, "6": 47, "7": 1}, "Ga": {"4": 70, "5": 29, "6": 1}, "Zn": {"3": 2, "4": 78, "5": 20}, "O": {"2": 0, "3": 43, "4": 57, "5": 0}}, "bonds'_quartiles_Å": {"In–O": [2.107, 2.159, 2.22], "Ga–O": [1.837, 1.869, 1.914], "Zn–O": [1.945, 1.993, 2.046]}, "percent_of_linked_polyhedra_that_share": {"a corner": 79, "an edge": 20, "a face": 0}, "radius_of_a_cell's_widest_void_to_the_nuclei_Å": 2.5, "Bragg_strength": 0.19, "percent_of_crystal-like_atoms": 5, "mean_Bader_charges_e": {"In": 1.94, "Ga": 1.94, "Zn": 1.31, "O": -1.29}}, "edge_states_in_HSE06": {"highest_filled": {"atoms_that_it_is_spread_over": 7, "percent_on": {"In": 2, "Ga": 1, "Zn": 9, "O": 88}}, "lowest_empty": {"atoms_that_it_is_spread_over": 149, "percent_on": {"In": 28, "Ga": 8, "Zn": 14, "O": 51}}}, "warnings_on_these_values": ["permittivities: soft_polar_mode (in 6 of 6 cells)"], "values": {"gap, in eV": {"mean": {"r²SCAN": 1.12, "TASK": 2.06, "HSE06": 2.21, "HISS": 3.14, "DD-PBE0": 3.07, "DD-RSH-CAM": 3.87, "G₀W₀ on r²SCAN": 2.56}, "standard_deviation_over_cells": {"r²SCAN": 0.09, "TASK": 0.1, "HSE06": 0.1, "HISS": 0.11, "DD-PBE0": 0.1, "DD-RSH-CAM": 0.12, "G₀W₀ on r²SCAN": 0.13}}, "valence edge against a reference at the O atoms, in eV": {"mean": {"r²SCAN": -10.1, "TASK": -10.61, "HSE06": -10.92, "HISS": -11.96, "DD-PBE0": -11.45, "DD-RSH-CAM": -12.28}, "standard_deviation_over_cells": {"r²SCAN": 0.11, "TASK": 0.12, "HSE06": 0.12, "HISS": 0.12, "DD-PBE0": 0.12, "DD-RSH-CAM": 0.14}}, "conduction edge against a reference at the O atoms, in eV": {"mean": {"r²SCAN": -8.98, "TASK": -8.55, "HSE06": -8.71, "HISS": -8.82, "DD-PBE0": -8.38, "DD-RSH-CAM": -8.42}, "standard_deviation_over_cells": {"r²SCAN": 0.02, "TASK": 0.03, "HSE06": 0.03, "HISS": 0.03, "DD-PBE0": 0.03, "DD-RSH-CAM": 0.03}}, "electron's effective mass, in m₀": {"mean": {"r²SCAN": 0.22, "TASK": 0.277, "HSE06": 0.248}, "standard_deviation_over_cells": {"r²SCAN": 0.005, "TASK": 0.007, "HSE06": 0.005}}, "optical permittivity ε∞": {"mean": {"r²SCAN": 4.18, "DD-PBE0": 3.75}, "standard_deviation_over_cells": {"r²SCAN": 0.05, "DD-PBE0": 0.06}}, "ions' part of the static permittivity": {"median": {"r²SCAN": 9.4}, "standard_deviation_over_cells": {"r²SCAN": 0.7}}, "density, in g/cm³": {"mean": {"r²SCAN": 6.04}, "standard_deviation_over_cells": {"r²SCAN": 0.1}}, "mean In–O bond, in Å": {"mean": {"r²SCAN": 2.174}, "standard_deviation_over_cells": {"r²SCAN": 0.009}}, "mean Ga–O bond, in Å": {"mean": {"r²SCAN": 1.888}, "standard_deviation_over_cells": {"r²SCAN": 0.011}}, "mean Zn–O bond, in Å": {"mean": {"r²SCAN": 2.007}, "standard_deviation_over_cells": {"r²SCAN": 0.01}}, "mean number of bonds of In": {"mean": {"r²SCAN": 5.42}, "standard_deviation_over_cells": {"r²SCAN": 0.11}}, "mean number of bonds of Ga": {"mean": {"r²SCAN": 4.31}, "standard_deviation_over_cells": {"r²SCAN": 0.11}}, "mean number of bonds of Zn": {"mean": {"r²SCAN": 4.18}, "standard_deviation_over_cells": {"r²SCAN": 0.08}}, "mean number of bonds of O": {"mean": {"r²SCAN": 3.57}, "standard_deviation_over_cells": {"r²SCAN": 0.04}}}, "ageing_in_r²SCAN": {"trials": 2327, "of_which_lowered_the_cell": 7, "lower_forms_taken": 5, "each_cell's_fall_in_energy_eV": [0.0, 0.0, 0.25, 0.8, 0.08, 0.0], "like_trials_afterwards_at_random_sites": 144, "falls_of_over_0.04_eV_in_those": []}, "note_on_the_runs": "A run of the ageing, or of its test, holds dozens to hundreds of relaxations, of which only the longest gives the steps and atoms below. A figure in a warning there is one run's.", "run_times": ["anneals by molecular dynamics, and relaxations with a learned potential, and not DFT, 7 runs (168 atoms): 143 to 1,125 s each on one shared H100.", "r²SCAN relaxation of the atoms and the volume, in our DFT code, 8 runs (168 atoms): 9 to 16 s each on one H200.", "r²SCAN relaxations that age the cell, in our DFT code, 12 runs (167 to 169 atoms): 30 to 1,223 s each on one H200.", "permittivities by perturbation theory, in r²SCAN and then DD-PBE0, in our DFT code, 6 runs (168 atoms): 165 to 175 s each on one H200.", "single points in r²SCAN, TASK, HSE06, HISS, DD-PBE0, DD-RSH-CAM, with the search for lower states, in our DFT code, 6 runs (168 atoms): 182 to 209 s each on one H200.", "G₀W₀ on r²SCAN, in our DFT code, 6 runs (168 atoms): 41 to 52 s each on one H200.", "effective masses by perturbation theory, in r²SCAN, TASK and HSE06, in our DFT code, 6 runs (168 atoms): 22 to 29 s each on one H200.", "r²SCAN relaxations that test the cell's ageing, in our DFT code, 6 runs (167 to 169 atoms): 78 to 101 s each on one H200.", "r²SCAN relaxation of the atoms and the volume, in our DFT code (168 atoms): 30 s on 16 vCPUs (AMD EPYC)."]}